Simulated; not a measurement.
{"formula": "Pd9Ge2Bi", "space_group": "P4/mmm", "property": "Bader charges", "method": {"name": "r²SCAN, with Bader's analysis of the density", "program": "our DFT code", "known_error": "In our tests on over 100 crystals, our DFT code's and VASP's mean charges of an element differed by 0.01 e in the median, and by about 0.3 e at most, in perchlorates, where our DFT code's match a calculation with all the electrons."}, "notes": ["Sites are numbered by element in the order of the structure's list, and are given only where an element's atoms differ by 0.05 e or more.", "A Bader charge is not an oxidation state: in a salt it's usually smaller, and in an alloy it also counts how the atoms share the space.", "Our own script averages the atoms' charges, and gives any maximum of the density on a bond between two like atoms of a non-metal or metalloid to those atoms.", "Electrons between the atoms, as in an electride, count as an atom's unless the density has a maximum there.", "The values leave out spin–orbit coupling."], "structure": {"cell": {"a": 3.985, "c": 11.799}, "sites": [["Pd", "1a", 0, 0, 0], ["Pd", "2e", 0, 0.5, 0.5], ["Pd", "2g", 0, 0, 0.3394], ["Pd", "4i", 0, 0.5, 0.181], ["Ge", "2h", 0.5, 0.5, 0.341], ["Bi", "1c", 0.5, 0.5, 0]], "relaxed_in": "r²SCAN", "starting_structure": "a calculated one from the Alexandria database"}, "values": {"mean_charges_e": {"Pd": -0.18, "Ge": 0.48, "Bi": 0.7}, "charges_of_unlike_sites_e": {"Pd1": -0.25, "Pd2": -0.17, "Pd3": -0.14, "Pd4": -0.19}, "mean_basin_volumes_Å3": {"Pd": 15.7, "Ge": 13.8, "Bi": 18.4}}, "ground_state": {"method": "r²SCAN", "program": "our DFT code", "energy_above_hull_meV_per_atom": 70, "magnetic_order": "none"}, "run_times": {"this_property": ["Our DFT code, r²SCAN single point with Bader charges (12 atoms, 486 k-points): 60 s on 4 vCPUs (Intel Xeon)."]}}